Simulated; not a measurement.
{"formula": "Y2TaPt9", "space_group": "P4/mmm", "property": "plasma frequency and Fermi velocity", "method": {"name": "r²SCAN", "program": "The DFT code and BoltzTraP2 26.3.1", "known_error": "In our tests on 28 metals, its plasma frequencies missed the measured ones by 13% in the median and were mostly too high, most of all in the magnets Fe and FeSn, at 1.7 and 2.6 times the measured."}, "notes": ["BoltzTraP2 interpolated the bands from 4416 irreducible k-points. The sums over the Fermi surface are at 300 K, without spin–orbit coupling. The plasma frequency is Drude's, unscreened. All electrons are taken to have one mean free path λ, which isn't calculated. Correlations that make electrons heavier are left out."], "values": {"plasma_frequency_eV": 3.14, "rms_fermi_velocity_1e5_m_per_s": 4.56, "resistivity_times_mean_free_path_1e-16_ohm_m2": 26.3, "lowest_plasma_frequency_eV": 3.13, "highest_plasma_frequency_eV": 3.15, "resistivity_times_mean_free_path_along_best_axis_1e-16_ohm_m2": 26.1, "resistivity_times_mean_free_path_along_worst_axis_1e-16_ohm_m2": 26.5}, "structure": {"cell": {"a": 4.052, "c": 12.168}, "sites": [["Y", "2g", 0, 0, 0.333], ["Ta", "1a", 0, 0, 0], ["Pt", "1c", 0.5, 0.5, 0], ["Pt", "2e", 0, 0.5, 0.5], ["Pt", "2h", 0.5, 0.5, 0.3269], ["Pt", "4i", 0, 0.5, 0.1538]], "relaxed_in": "r²SCAN", "starting_structure": "a calculated one from the Alexandria database"}, "ground_state": {"method": "r²SCAN", "program": "dft", "energy_above_hull_meV_per_atom": 0, "magnetic_order": "none"}, "notes_on_the_results": {"notes": ["The plasma frequency is 3.13 eV in the ab plane and 3.15 along c, with a root mean square of 3.14. On their own k-mesh, these sums have 0.30 states per eV and atom at the Fermi level.", "The resistivity times λ is 26.1 × 10⁻¹⁶ Ω m² in the ab plane and 26.5 along c, with a harmonic mean of 26.3."]}, "run_times": {"this_property": ["r²SCAN single point with band energies (12 atoms, 256 k-points, bands at 50 k-points): 25 s on 4 vCPUs (AMD EPYC).", "r²SCAN single point with band energies, 15 runs (12 atoms, 256 k-points): from 13 s (bands at 112 k-points) to 33 s (bands at 841 k-points) on 16 vCPUs (AMD EPYC), summing to 6.7 min.", "BoltzTraP2, band interpolation and Boltzmann transport, 5 runs (12 atoms, 7 bands): from 3 s (50 irreducible k-points) to 20 s (1,683 irreducible k-points) on 4 vCPUs (AMD EPYC), summing to 41 s.", "BoltzTraP2, band interpolation and Boltzmann transport (12 atoms, 7 bands, 4,416 irreducible k-points): 3.0 min on 32 vCPUs (AMD EPYC).", "Together these used 3.4 vCPU-hours."]}}